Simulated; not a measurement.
{"formula": "SrLaCu", "space_group": "Pmma", "property": "relaxed structure and formation energy", "method": {"name": "r²SCAN", "program": "dft", "known_error": "On alloys and other crystals with few anions or none in our tests, it missed measured formation enthalpies by 0.05 eV per atom and volumes by 1.5% on average. Its competing phases and elements may have used any of our builds. Put on one zero, their energies agreed within 0.13 meV per atom in nine of ten, but about one magnetic run in fifty ended in another state."}, "notes": ["A learned potential took the relaxation's first steps, and DFT finished it. No distortion of lower symmetry was looked for, except any that an order of spins or orbitals brings, so the crystal may be unstable against one.", "In our tests the cohesive energies of 22 transition metals missed by 0.4 eV per atom on average, and a compound carries its elements' errors in proportion.", "The states at the Fermi level are averaged over about 0.1 eV."], "values": {"formation_energy_eV_per_atom": null, "cohesive_energy_eV_per_atom": 3.25, "band_gap_eV": 0.0, "states_at_fermi_level_per_eV_per_atom": 0.77, "unenhanced_sommerfeld_coefficient_mJ_per_K2_per_mol_of_atoms": 1.81, "density_g_per_cm3": 4.44, "volume_Å3_per_atom": 36.19, "magnetic_order": "antiferromagnetic", "kind_of_order_is_decided_in_this_method": true, "net_moment_μB_per_formula_unit": 0.0, "dimensions_of_bonding": 3, "is_polar": false, "nearest_neighbours_Å": {"Cu–Cu": 2.62, "La–Cu": 3.03, "Sr–Cu": 3.77}, "neighbours": {"Sr": "1 Cu at 3.77 Å, 6 Sr (2 at 3.95, 2 at 4.20 and 2 at 4.37 Å) and 4 La at 4.15 Å", "La": "6 Cu (2 at 3.03 and 4 at 3.07 Å), 4 La (2 at 3.83 and 2 at 3.95 Å) and 4 Sr at 4.15 Å", "Cu": "2 Cu at 2.62 Å (113° apart), 6 La (2 at 3.03 and 4 at 3.07 Å) and 1 Sr at 3.77 Å"}, "energy_above_hull_meV_per_atom": null}, "structure": {"cell": {"a": 4.37, "b": 3.95, "c": 12.579}, "sites": [["Sr", "2e", 0.25, 0, 0.1425], ["La", "2f", 0.25, 0.5, 0.6249], ["Cu", "2e", 0.25, 0, 0.4426]], "relaxed_in": "r²SCAN", "before_relaxation": {"source": "a calculated one from the Alexandria database", "space_group": "Pmma", "cell": {"a": 4.473, "b": 3.963, "c": 12.073}, "sites": [["Sr", "2e", 0.25, 0, 0.1434], ["La", "2f", 0.25, 0.5, 0.6264], ["Cu", "2e", 0.25, 0, 0.436]]}}, "notes_on_the_results": {"notes": ["The energy above the hull has no value, since the competing phases weren't searched for spins that no one atom holds, which could lower them too. Nor were the elements, so the formation energy, which such spins could change by much of its size, has no value either.", "The spin density's absolute value adds up to 0.78 μB per formula unit, and the moments within atomic spheres, without their signs, to 0.04. Before it's relaxed, this state lies 4.9 meV per atom below the one without spin, and 4.9 on a finer k-mesh. Another pattern of the spins is too close in energy to rank, so the pattern is in doubt, and with it the bands near the Fermi level. DFT often gives a metal weak moments that the real one lacks, so this one's may not be real."]}, "run_times": {"relaxation_and_ground_state": ["The learned potential PET-MAD, first guess at the structure, which DFT may not use (6 atoms): 12 s on 4 vCPUs (Intel Xeon).", "r²SCAN single point, 4 runs (6 atoms): from 10 s (168 k-points, light settings) to 37 s (50 k-points, spin-polarised) on 4 vCPUs, summing to 86 s.", "r²SCAN relaxation, 2 runs (6 atoms): 14 s (196 k-points, 8 steps) and 24 s (420 k-points, 5 steps) on 16 vCPUs.", "r²SCAN single point, 26 runs: from 8 s (6 atoms, 96 k-points, light settings) to 20 min (6 atoms, 968 k-points, spin-polarised) on 4 vCPUs (Intel Xeon), summing to 80 min.", "r²SCAN relaxation, 2 runs (6 atoms, spin-polarised): 2.8 min (168 k-points, 6 steps) and 20 min (392 k-points, 4 steps) on 4 vCPUs (Intel Xeon).", "r²SCAN single point with band energies (6 atoms, 392 k-points, bands at 207 k-points, spin-polarised): 7.3 min on 4 vCPUs (Intel Xeon).", "Together these used 7.6 vCPU-hours."]}}